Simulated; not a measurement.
{"formula": "CuIr2Te4", "space_group": "Fd-3m", "property": "orbital make-up of the electronic states", "method": {"name": "r²SCAN, with Löwdin's projections of the states", "program": "our DFT code", "known_error": "In our tests on 61 crystals, our DFT code and VASP agreed within 0.05 eV on a centre and 1 point on a share nine times in ten, but another choice of orbitals often changes a share by 10 to 60% of itself, and typically moves a centre by 0.1 eV, or by 0.3 for an early metal's d and 0.7 for a metal's p."}, "notes": ["Our DFT code projects the states on free atoms' orbitals, made orthogonal by Löwdin's method, and our own script averages over energy, so counts and shares are approximate.", "A shell's centre is the mean energy of the middle 80% of its filled states, over all its element's atoms, and its marks are the means around their 10% and 90% points. Its count includes its share of the bonds, so a formally empty shell has one too.", "Energies are from the Fermi level, and states are counted down to −12 eV, or −17 for Te 5s and Te 5p. A shell may have gaps between its marks, so its centre is a mean and needn't be a level. Weight in a distant band can pull a mark far out, and the centre too.", "Densities of states are of both spins, and are converged to about 5%, except beside narrow peaks and in dips. Those at the Fermi level are averaged over about 0.1 eV, so beside a steep edge they take in its tail.", "The rest of the states lies in shells that aren't named, such as most elements' outer s, or in no orbital, as between the atoms. Most metals' empty p shells aren't projected on, so their neighbours' counts and shares take in part of that weight.", "These states are calculated without spin–orbit coupling, which would split Ir 5d and Te 5p."], "caution": "The crystal's structure or ground state is in some doubt; see the notes after the results.", "structure": {"origin_choice": 2, "cell": {"a": 11.063}, "sites": [["Cu", "8a", 0.125, 0.125, 0.125], ["Ir", "16d", 0.5, 0.5, 0.5], ["Te", "32e", 0.2602, 0.2602, 0.2602]], "relaxed_in": "r²SCAN", "starting_structure": "a calculated one from the Open Quantum Materials Database"}, "values": {"filled_shells": {"Cu 3d": {"electrons_per_atom": 9.8, "centre_eV": -2.79, "lower_mark_eV": -4.0, "upper_mark_eV": -2.0}, "Ir 5d": {"electrons_per_atom": 8.1, "centre_eV": -2.91, "lower_mark_eV": -5.2, "upper_mark_eV": -1.1}, "Te 5s": {"electrons_per_atom": 1.8, "centre_eV": -11.99, "lower_mark_eV": -13.1, "upper_mark_eV": -8.2}, "Te 5p": {"electrons_per_atom": 4.2, "centre_eV": -3.78, "lower_mark_eV": -6.1, "upper_mark_eV": -1.0}}, "states_at_the_fermi_level_per_eV_per_atom": 0.59, "mean_states_per_eV_per_atom_in_ranges_from_the_fermi_level": {"−1.5 to 0 eV": 0.6, "−0.3 to 0 eV": 0.48, "0 to 0.3 eV": 0.47, "0 to 1.5 eV": 0.25}, "shares_at_the_fermi_level_percent": {"Te 5p": 64, "Ir 5d": 26, "Cu 3d": 6, "the rest": 4}, "states_at_the_fermi_level_per_eV_per_atom_of_its_element": {"Cu 3d": 0.25, "Ir 5d": 0.54, "Te 5s": 0.003, "Te 5p": 0.66}}, "ground_state": {"method": "r²SCAN", "program": "our DFT code", "energy_above_hull_meV_per_atom": 7, "magnetic_order": "none"}, "notes_on_the_results": {"notes": ["Within 1.5 eV of the Fermi level the density of states, per eV and atom and averaged over about 0.1 eV, is highest (1.01) at the lower end of that range. Unaveraged, it is under 0.002, as in a gap or a very light band, from about +0.33 to +0.78 eV.", "The remaining notes are on the crystal's structure and ground state.", "Spin–orbit coupling takes the ground state's density of states at the Fermi level from 0.59 to 0.34 per eV per atom. So large a change may come from a sharp peak, and is then unreliable."]}, "run_times": {"this_property": ["Our DFT code, r²SCAN single point with density of states (14 atoms, 6×6×6 k-mesh, 11×11×11 k-mesh for the density of states): 19 s on 16 vCPUs (AMD EPYC)."]}}